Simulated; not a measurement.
{"formula": "RhAl5", "space_group": "I4/mcm", "property": "Bader charges", "method": {"name": "r²SCAN, with Bader's analysis of the density", "program": "our DFT code", "known_error": "In our tests on over 100 crystals, our DFT code's and VASP's mean charges of an element differed by 0.01 e in the median, and by about 0.3 e at most, in perchlorates, where our DFT code's match a calculation with all the electrons."}, "notes": ["Sites are numbered by element in the order of the structure's list, and are given only where an element's atoms differ by 0.05 e or more.", "A Bader charge is not an oxidation state: in a salt it's usually smaller, and in an alloy it also counts how the atoms share the space.", "Our own script averages the atoms' charges, and gives any maximum of the density on a bond between two like atoms of a non-metal or metalloid to those atoms.", "Electrons between the atoms, as in an electride, count as an atom's unless the density has a maximum there."], "structure": {"cell": {"a": 6.389, "c": 9.664}, "sites": [["Rh", "4a", 0, 0, 0.25], ["Al", "4c", 0, 0, 0], ["Al", "16l", 0.1534, 0.6534, 0.1444]], "relaxed_in": "r²SCAN", "starting_structure": "a calculated one, made by putting other elements into a structure from the Materials Project or the Crystallography Open Database and relaxing it with the learned potential PET-OMat"}, "values": {"mean_charges_e": {"Rh": -5.01, "Al": 1.0}, "charges_of_unlike_sites_e": {"Al1": 1.53, "Al2": 0.87}, "mean_basin_volumes_Å3": {"Rh": 36.7, "Al": 12.4}}, "ground_state": {"method": "r²SCAN", "program": "our DFT code", "energy_above_hull_meV_per_atom": 13, "magnetic_order": "none"}, "run_times": {"this_property": ["Our DFT code, r²SCAN single point with Bader charges (12 atoms, 432 k-points): 35 s on 4 vCPUs (AMD EPYC)."]}}